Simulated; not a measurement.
{"formula": "Sc6VO12", "space_group": "R-3", "property": "band gap", "method": {"name": "HSE06, without phonons or spin–orbit coupling", "program": "dft", "known_error": "In our tests HSE06 and r²SCAN disagreed on which magnets are half-metals, as on Co₂MnSi and Co₂FeSi, and we have no test of one spin's gap against measurement."}, "notes": ["HSE06 exaggerates a metal's splitting of the spins, and can make a half-metal of one that really has no such gap, or no moments.", "The calculation keeps the crystal's symmetry, so it could miss a gap that needs orbitals or charges to order, or atoms to pair.", "The remaining notes are on the crystal's structure and ground state.", "Without a U, r²SCAN can turn an insulating oxide or halide with moments into a metal.", "r²SCAN can give a metal moments that are too large, or that the real one lacks, and can choose the wrong order."], "structure": {"cell": {"a": 9.141, "c": 8.687}, "sites": [["Sc", "18f", 0.04, 0.2554, 0.6435], ["V", "3a", 0, 0, 0], ["O", "18f", 0.0281, 0.2186, 0.3966], ["O", "18f", 0.0325, 0.1872, 0.8836]], "relaxed_in": "r²SCAN", "starting_structure": "a calculated one from the Alexandria database"}, "values": {"band_gap_eV": 0.0, "gap_of_one_spin_eV": 3.34, "sizes_of_the_largest_moments_within_atomic_spheres_μB": {"O": 0.16, "V": 0.11}}, "ground_state": {"method": "r²SCAN", "program": "dft", "energy_above_hull_meV_per_atom": 100, "band_gap_eV": 0.0, "magnetic_order": "ferromagnetic"}, "notes_on_the_results": {"notes": ["It is a half-metal in HSE06: the majority spin has a gap of 3.34 eV, with the Fermi level about 0.1 eV above the gap's lower edge.", "In r²SCAN it isn't a half-metal.", "The remaining notes are on the crystal's structure and ground state.", "The ground state's Fermi level lies about 0.2 eV below a gap of about 2.1 eV, with 1 hole between them for every 19 atoms."]}, "run_times": {"this_property": ["HSE06 single point with band energies (19 atoms, 81 k-points, bands at 8 k-points, spin-polarised): 47 min on 16 vCPUs (AMD EPYC).", "PBEsol+U single point (19 atoms, 3×3×3 k-mesh, spin-polarised): 8 s on 4 vCPUs (AMD EPYC).", "HSE06 single point (19 atoms, 81 k-points, spin-polarised): 31 min on 16 vCPUs (AMD EPYC).", "Together these used 21 vCPU-hours."]}}